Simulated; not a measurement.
{"formula": "LaAgPoS", "space_group": "R-3m", "property": "effective masses", "method": {"name": "r²SCAN+rVV10 without spin–orbit coupling or phonons, as the bare bands' conductivity masses, averaged over each edge's carriers at 300 K", "program": "The DFT code and BoltzTraP2 26.3.1", "known_error": "Without spin–orbit coupling, masses in compounds of Tl, Pb, Bi, Po or At can be far off, and in our tests on two lead chalcogenides were about four times the measured ones or more."}, "notes": ["A carrier's mass is the harmonic mean over directions.", "The distance to the next band is the least at one k-point, among the states within 0.1 eV of the edge.", "Spin–orbit coupling on its heavy atoms can change the masses markedly.", "Spin–orbit coupling splits a degenerate valence top, and can make the holes' density-of-states mass lighter.", "Coordinates of k are in the reciprocal axes of the conventional cell.", "The remaining notes are on the crystal's structure and ground state.", "Nearly all the compounds of Po from which the hull is built are copies of like elements' compounds, so a missing competing phase is likelier than usual.", "Without spin–orbit coupling, the gap in r²SCAN+rVV10 of a compound of Pb, Bi or Po can be far wider than the real one, as it is in PbTe and Bi₂Te₃.", "With spin–orbit coupling a gap in r²SCAN+rVV10 is usually too narrow, so it needn't be nearer the real one than the gap without."], "values": {"electron_mass_mₑ": 0.89, "electron_masses_by_direction_mₑ": {"in the ab plane": 0.77, "along c": 1.3}, "electron_density_of_states_mass_mₑ": 2.6, "effective_density_of_conduction_states_at_300_K_per_cm3": 1.1e+20, "conduction_bottom_at": "near k = (0.3, 0.3, 0)", "distance_to_the_next_conduction_band_eV": 0.55, "hole_mass_mₑ": 0.83, "hole_masses_by_direction_mₑ": {"in the ab plane": 0.61, "along c": 2.9}, "hole_density_of_states_mass_mₑ": 2.1, "effective_density_of_valence_states_at_300_K_per_cm3": 7.7e+19, "valence_top_at": "zone-boundary point k = (0, 0, 1.5)", "distance_to_the_next_valence_band_eV": 0.0}, "structure": {"cell": {"a": 4.73, "c": 35.89}, "sites": [["La", "6c", 0, 0, 0.1159], ["Ag", "6c", 0, 0, 0.3087], ["Po", "6c", 0, 0, 0.3899], ["S", "6c", 0, 0, 0.1964]], "relaxed_in": "r²SCAN+rVV10", "starting_structure": "a guess, made by putting other elements into another crystal's structure, with its cell estimated from like compounds, by learned potentials and a fit to DFT's volumes"}, "ground_state": {"method": "r²SCAN+rVV10", "program": "dft", "energy_above_hull_meV_per_atom": 56, "magnetic_order": "none"}, "notes_on_the_results": {"notes": ["Two bands meet at the valence top, to within 5 meV."]}, "run_times": {"this_property": ["r²SCAN+rVV10 single point with band energies, 2 runs (8 atoms, 49 k-points): 14 s (bands at 2 k-points) and 26 s (bands at 42 k-points) on 4 vCPUs (Intel Xeon).", "r²SCAN+rVV10 single point with band energies, 5 runs (8 atoms, 49 k-points): from 18 s (bands at 100 k-points) to 29 s (bands at 320 k-points) on 16 vCPUs (Intel Xeon), summing to 1.9 min.", "BoltzTraP2, band interpolation and Boltzmann transport (8 atoms, 7 bands, 558 irreducible k-points): 31 s on 4 vCPUs (AMD EPYC).", "Together these used 34 vCPU-minutes."]}}